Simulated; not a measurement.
{"formula": "Fe8Co2Ge", "space_group": "C2/m", "property": "magnetic moments under pressure", "method": {"name": "r²SCAN, from cells of slightly less and more volume with the shape and atoms relaxed, at 0 K", "program": "dft", "known_error": "In our tests of r²SCAN on three strongly magnetic metals, the net moment's fall with pressure was within 12% of the measured one in two of them, but three times too small in YFe₂, and in 29 crystals whose d ln m/d ln V was 1 or more, another meta-GGA found no magnetic order in half, and typically differed by a factor of two in the rest."}, "notes": ["The remaining notes are on the crystal's structure and ground state.", "r²SCAN puts the magnetic metals Cr, Fe and Co too low in energy beside many of their compounds, so one that has been made can seem unstable, most of all where that element is among its competing phases.", "r²SCAN can give a metal moments that are too large, or that the real one lacks, and can choose the wrong order."], "values": {"log_moment_slope_with_log_volume": 0.59, "hydrostatic_bulk_modulus_GPa": 167}, "structure": {"cell": {"a": 14.516, "b": 2.918, "c": 6.351, "beta": 105.54}, "sites": [["Fe", "4i", 0.0921, 0, 0.4498], ["Fe", "4i", 0.1811, 0, 0.9033], ["Fe", "4i", 0.3581, 0, 0.8154], ["Fe", "4i", 0.4546, 0, 0.2795], ["Co", "4i", 0.273, 0, 0.3654], ["Ge", "2a", 0, 0, 0]], "relaxed_in": "r²SCAN", "starting_structure": "a calculated one from the Alexandria database"}, "ground_state": {"method": "r²SCAN", "program": "dft", "energy_above_hull_meV_per_atom": 53, "magnetic_order": "ferromagnetic"}, "notes_on_the_results": {"notes": ["With 2% less and more volume (steps of 0.02 in ln V), and the shape and atoms relaxed, in the same magnetic order, the pressure changes by +3.52 and −3.16 GPa, which is a bulk modulus of 167 GPa. Each 1% of volume changes a by 0.39%, b by 0.39% and c by 0.25%, and the angles too.", "The integral of the spin density's size, which is 2.53 μB per atom, changes by −1.18% when squeezed and by +1.16% when stretched, so d ln m/d ln V is 0.59. The net moment changes by −0.272 and +0.272 μB per formula unit."]}, "run_times": {"this_property": ["r²SCAN relaxation in a fixed cell, 9 runs (11 atoms, 756 k-points, spin-polarised): from 41 s (2 steps) to 66 s (4 steps) on 16 vCPUs (AMD EPYC), summing to 7.9 min."]}}